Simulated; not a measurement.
{"material": "amorphous Ga₀.₉Si₀.₁O₁.₅₅ on Si", "family": "amorphous insulators on silicon, germanium and other cubic channels", "design": {"channel": "Si", "host": "Ga", "guest": "Si", "share": 0.1, "nitrogen": 0}, "what": "one periodic stack of amorphous Ga₀.₉Si₀.₁O₁.₅₅ and Si(001), with two interfaces", "formula": "Ga48O98Si93", "method": "A stack is periodic, with two abrupt interfaces on Si(001), and has no native oxide, interlayer, hydrogen or fixed charge. The insulator has just enough extra anions to take the electrons of the faces' cut bonds. The insulator was melted and quenched between the faces by the learned potential PET-MAD, with every mass set to 25 u, under restraints that keep the channel whole, its back bonds free of anions, the anions apart and the film unpolarised. Then r²SCAN relaxed it for up to about eight steps at one k-point, with the channel's inner planes held, and lined up the two sides by the potentials at their atoms. The insulator's edges are medians over 6 cells of the glass alone, which PET-MAD quenched and r²SCAN relaxed. They are from PBE0 with 1/ε∞ of exact exchange, in one snapshot of PET-MAD's zero-point and 300 K vibrations. The channel's edges are HSE06's at r²SCAN's lattice, with the valence edge raised as spin–orbit coupling raises r²SCAN's. The code is our DFT code, but for the channel's lattice and spin–orbit shift and the glass's ε∞, which are VASP's.", "check_against_measurements": {"summary": "This method failed its check, against internal photoemission from one group on 12 channels and photoemission from seven groups on silicon. Between channels, a change in the insulator's conduction edge over the channel's valence edge was 0.68 eV off (root mean square), where 0.5 was allowed and predicting no change gives 0.70. A change of insulator was 0.69 eV off for electrons, against 0.64, and 0.87 for holes, against 0.92. Without silica, both were about twice as far off as predicting no change. Against internal photoemission, the conduction edges of insulators other than silica lay 0.5 eV too low on silicon, on average, and 0.5 eV too high on germanium. Barriers for holes were 0.7 eV too high on average, and Al₂O₃'s and HfO₂'s on silicon 0.9 to 2.3 eV too high. Nine of the alloy channels weren't compared, SiGe among them. The channel's gap, which the barrier for electrons subtracts, is unchecked, as are the density, the permittivity and the bonds.", "properties": {}}, "caveats": ["The potential feels no long-range field, and it sets where the ions near the interface end up, and so the interface's dipole. Melting eight pairs again in r²SCAN moved their mean barriers by up to 0.7 eV, and the standard errors leave that out.", "A stack has a gap if r²SCAN gives it over 0.3 eV at its one k-point. The others are averaged in, and the mean is unsound if they are the majority.", "By our own rule, a cell is partly crystallised if its cations' strongest Bragg peak is over half a perfect crystal's. Glassy ones have 0.15 to 0.4 of it, and some lie between.", "The hybrid's gaps of these glasses can miss those of real films by about 2 eV either way. Silica's is 9.9 eV against a measured 8.9 (Afanas'ev and Stesmans, 2000)."], "this_stack": {"electron_barrier_ev": null, "hole_barrier_ev": null, "r2scan_gap_at_one_k_point_ev": 0.053}, "mean_of_all_stacks": {"electron_barrier_ev": null, "hole_barrier_ev": null, "percent_with_a_gap": 0.0}, "partly_crystallised": false, "strongest_bragg_peak_of_the_cations": 0.193, "mean_atom_of_the_channel_faces": {"bonds_to_insulator_anions": 2.0, "bonds_to_insulator_cations": 0.0, "bonds_along_the_face": 0.0, "share_with_under_four_bonds": 0.0}, "largest_force_left_ev_angstrom": 0.109, "quench_ps": 14.4, "structure_from_learned_potential": {"lattice_angstrom": [[10.88, 0.0, 0.0], [0.0, 10.88, 0.0], [0.0, 0.0, 32.562]], "sites_fractional": [["Si", 0.0131, 0.0298, 0.4224], ["Si", 0.2343, 0.2259, 0.4194], ["Si", 0.0196, 0.5248, 0.4189], ["Si", 0.239, 0.7214, 0.4208], ["Si", 0.521, 0.0142, 0.4129], ["Si", 0.7155, 0.2348, 0.4133], ["Si", 0.5148, 0.5281, 0.4172], ["Si", 0.7171, 0.7414, 0.4182], ["Si", 0.1263, 0.3757, 0.3788], ["Si", 0.3713, 0.1222, 0.3753], ["Si", 0.1238, 0.8761, 0.3826], ["Si", 0.3701, 0.623, 0.3741], ["Si", 0.6212, 0.3862, 0.3739], ["Si", 0.8739, 0.1299, 0.3771], ["Si", 0.6277, 0.8774, 0.3713], ["Si", 0.8691, 0.6282, 0.3791], ["Si", 0.0003, 0.2534, 0.3353], ["Si", 0.2459, 0.9945, 0.3354], ["Si", 0.9983, 0.7539, 0.3372], ["Si", 0.2477, 0.4954, 0.3339], ["Si", 0.496, 0.2525, 0.3343], ["Si", 0.7562, 0.0035, 0.3332], ["Si", 0.4975, 0.7494, 0.3333], ["Si", 0.754, 0.503, 0.3338], ["Si", 0.125, 0.125, 0.2924], ["Si", 0.375, 0.375, 0.2924], ["Si", 0.125, 0.625, 0.2924], ["Si", 0.375, 0.875, 0.2924], ["Si", 0.625, 0.125, 0.2924], ["Si", 0.875, 0.375, 0.2924], ["Si", 0.625, 0.625, 0.2924], ["Si", 0.875, 0.875, 0.2924], ["Si", 0.0, 0.0, 0.2506], ["Si", 0.25, 0.25, 0.2506], ["Si", 0.0, 0.5, 0.2506], ["Si", 0.25, 0.75, 0.2506], ["Si", 0.5, 0.0, 0.2506], ["Si", 0.75, 0.25, 0.2506], ["Si", 0.5, 0.5, 0.2506], ["Si", 0.75, 0.75, 0.2506], ["Si", 0.125, 0.375, 0.2088], ["Si", 0.375, 0.125, 0.2088], ["Si", 0.125, 0.875, 0.2088], ["Si", 0.375, 0.625, 0.2088], ["Si", 0.625, 0.375, 0.2088], ["Si", 0.875, 0.125, 0.2088], ["Si", 0.625, 0.875, 0.2088], ["Si", 0.875, 0.625, 0.2088], ["Si", 0.0, 0.25, 0.1671], ["Si", 0.25, 0.0, 0.1671], ["Si", 0.0, 0.75, 0.1671], ["Si", 0.25, 0.5, 0.1671], ["Si", 0.5, 0.25, 0.1671], ["Si", 0.75, 0.0, 0.1671], ["Si", 0.5, 0.75, 0.1671], ["Si", 0.75, 0.5, 0.1671], ["Si", 0.125, 0.125, 0.1253], ["Si", 0.375, 0.375, 0.1253], ["Si", 0.125, 0.625, 0.1253], ["Si", 0.375, 0.875, 0.1253], ["Si", 0.625, 0.125, 0.1253], ["Si", 0.875, 0.375, 0.1253], ["Si", 0.625, 0.625, 0.1253], ["Si", 0.875, 0.875, 0.1253], ["Si", 0.0027, 0.9937, 0.0806], ["Si", 0.2566, 0.2466, 0.0827], ["Si", 0.9966, 0.5001, 0.0834], ["Si", 0.2487, 0.7558, 0.082], ["Si", 0.5025, 0.9973, 0.0813], ["Si", 0.7517, 0.2505, 0.0817], ["Si", 0.4985, 0.4994, 0.0834], ["Si", 0.7543, 0.7512, 0.0814], ["Si", 0.1284, 0.3767, 0.0445], ["Si", 0.3813, 0.123, 0.0375], ["Si", 0.1283, 0.8711, 0.0339], ["Si", 0.3787, 0.6318, 0.0428], ["Si", 0.623, 0.3776, 0.0402], ["Si", 0.8761, 0.1198, 0.0395], ["Si", 0.6326, 0.8772, 0.0379], ["Si", 0.8773, 0.6233, 0.0382], ["Si", 0.0276, 0.2292, 0.0038], ["Si", 0.238, 0.0231, 0.9919], ["Si", 0.0277, 0.7113, 0.9924], ["Si", 0.2403, 0.5164, 0.0038], ["Si", 0.5284, 0.2315, 0.9958], ["Si", 0.7374, 0.0205, 0.9921], ["Si", 0.519, 0.7345, 0.998], ["Si", 0.7214, 0.5247, 0.9978], ["O", 0.5523, 0.549, 0.5574], ["O", 0.3549, 0.2068, 0.8931], ["O", 0.6359, 0.1299, 0.9851], ["O", 0.6245, 0.797, 0.89], ["O", 0.1678, 0.9447, 0.7456], ["Ga", 0.7216, 0.9484, 0.8965], ["Ga", 0.8635, 0.173, 0.7168], ["O", 0.4769, 0.5096, 0.8144], ["O", 0.6473, 0.9847, 0.7788], ["Ga", 0.6704, 0.6627, 0.6608], ["O", 0.5864, 0.6625, 0.4342], ["O", 0.7733, 0.4611, 0.9572], ["O", 0.8582, 0.5517, 0.7498], ["Ga", 0.4745, 0.8649, 0.9097], ["O", 0.1332, 0.1315, 0.9886], ["O", 0.7423, 0.5046, 0.6726], ["Ga", 0.2253, 0.0586, 0.7849], ["O", 0.6782, 0.6888, 0.6049], ["Ga", 0.6972, 0.1312, 0.8096], ["O", 0.3065, 0.4417, 0.527], ["O", 0.4803, 0.4613, 0.4592], ["O", 0.2393, 0.0237, 0.8409], ["O", 0.2814, 0.0041, 0.9441], ["Si", 0.3637, 0.4503, 0.8399], ["O", 0.9668, 0.7417, 0.9485], ["Si", 0.5704, 0.4509, 0.7813], ["O", 0.1614, 0.3744, 0.911], ["Ga", 0.7162, 0.5409, 0.5739], ["Ga", 0.1412, 0.0927, 0.6531], ["Ga", 0.8448, 0.8748, 0.7021], ["Ga", 0.9453, 0.4939, 0.8586], ["O", 0.7864, 0.6119, 0.5262], ["Ga", 0.8966, 0.4977, 0.6978], ["O", 0.4839, 0.94, 0.4538], ["O", 0.7544, 0.1166, 0.5275], ["Ga", 0.7578, 0.3881, 0.9089], ["Ga", 0.1612, 0.5566, 0.7126], ["O", 0.7077, 0.7279, 0.806], ["O", 0.8961, 0.8625, 0.7674], ["O", 0.0364, 0.5504, 0.6722], ["O", 0.7731, 0.0192, 0.8447], ["O", 0.1244, 0.8737, 0.8895], ["O", 0.3619, 0.6518, 0.5912], ["O", 0.8613, 0.4844, 0.6024], ["O", 0.9928, 0.4131, 0.8101], ["Ga", 0.1076, 0.2644, 0.7198], ["O", 0.073, 0.1555, 0.8967], ["O", 0.1272, 0.6246, 0.4315], ["O", 0.0009, 0.0305, 0.5562], ["Ga", 0.0182, 0.5572, 0.6023], ["O", 0.4001, 0.4559, 0.8862], ["O", 0.3023, 0.5122, 0.6808], ["O", 0.3027, 0.2632, 0.4611], ["Ga", 0.5221, 0.2517, 0.5851], ["O", 0.5517, 0.1874, 0.8292], ["O", 0.7969, 0.3744, 0.5336], ["O", 0.502, 0.3407, 0.7569], ["Si", 0.2306, 0.8768, 0.8556], ["O", 0.3858, 0.0835, 0.7633], ["Ga", 0.523, 0.7268, 0.5772], ["Si", 0.0581, 0.1617, 0.573], ["O", 0.8376, 0.8739, 0.5448], ["O", 0.3258, 0.4439, 0.9726], ["Ga", 0.0809, 0.7926, 0.6517], ["Ga", 0.9016, 0.4946, 0.5099], ["O", 0.0244, 0.1295, 0.6971], ["O", 0.7593, 0.218, 0.6695], ["Ga", 0.3301, 0.3565, 0.9256], ["O", 0.1378, 0.6108, 0.9835], ["Ga", 0.724, 0.6526, 0.7557], ["Ga", 0.4075, 0.3497, 0.492], ["O", 0.0839, 0.2557, 0.5351], ["O", 0.9542, 0.4694, 0.4589], ["Ga", 0.2887, 0.8927, 0.7097], ["Ga", 0.1532, 0.4015, 0.5476], ["Ga", 0.3737, 0.7112, 0.645], ["O", 0.1364, 0.2001, 0.7746], ["O", 0.7277, 0.7478, 0.7062], ["O", 0.1794, 0.1471, 0.6005], ["O", 0.7429, 0.3025, 0.4561], ["O", 0.5786, 0.5557, 0.7439], ["Ga", 0.6644, 0.3532, 0.6603], ["Ga", 0.4388, 0.2211, 0.7909], ["Ga", 0.468, 0.496, 0.7016], ["Ga", 0.3982, 0.4977, 0.5714], ["O", 0.4872, 0.2755, 0.9499], ["O", 0.7049, 0.4289, 0.7987], ["Ga", 0.6963, 0.2559, 0.5066], ["Ga", 0.921, 0.9083, 0.5963], ["O", 0.0366, 0.5244, 0.5426], ["Ga", 0.5222, 0.974, 0.742], ["Ga", 0.881, 0.018, 0.5147], ["O", 0.4519, 0.7988, 0.9597], ["Ga", 0.2691, 0.376, 0.6428], ["O", 0.3614, 0.83, 0.8704], ["O", 0.7863, 0.9728, 0.9478], ["O", 0.8482, 0.8137, 0.8691], ["O", 0.9275, 0.3573, 0.8906], ["O", 0.666, 0.3414, 0.6017], ["Ga", 0.5295, 0.1859, 0.8986], ["Si", 0.0427, 0.2893, 0.9157], ["Ga", 0.0536, 0.8196, 0.7546], ["O", 0.4598, 0.8433, 0.6191], ["Ga", 0.9932, 0.7751, 0.8954], ["O", 0.9481, 0.2154, 0.6029], ["Ga", 0.8337, 0.3186, 0.5867], ["O", 0.0569, 0.9481, 0.6322], ["O", 0.3899, 0.3527, 0.6011], ["O", 0.8074, 0.2104, 0.7729], ["O", 0.9774, 0.2842, 0.9606], ["Ga", 0.4789, 0.7851, 0.4729], ["O", 0.9936, 0.7989, 0.6997], ["O", 0.292, 0.005, 0.6664], ["O", 0.9304, 0.3409, 0.7216], ["O", 0.1621, 0.4524, 0.604], ["O", 0.5643, 0.7813, 0.5233], ["O", 0.6788, 0.2597, 0.89], ["O", 0.507, 0.3603, 0.6737], ["O", 0.2319, 0.5114, 0.824], ["O", 0.5576, 0.0167, 0.9029], ["Ga", 0.7257, 0.69, 0.8642], ["Ga", 0.7011, 0.0554, 0.6598], ["Ga", 0.7404, 0.7701, 0.5154], ["O", 0.3223, 0.74, 0.4622], ["O", 0.1208, 0.6606, 0.7569], ["O", 0.5432, 0.1058, 0.6108], ["O", 0.2116, 0.2532, 0.6743], ["O", 0.6165, 0.1256, 0.4246], ["O", 0.4294, 0.8393, 0.7306], ["Ga", 0.1574, 0.361, 0.7977], ["O", 0.3194, 0.3162, 0.818], ["O", 0.758, 0.8034, 0.461], ["Ga", 0.228, 0.0982, 0.9], ["O", 0.7983, 0.9269, 0.6379], ["O", 0.6214, 0.6307, 0.9837], ["Ga", 0.1439, 0.6479, 0.8149], ["O", 0.53, 0.2767, 0.5265], ["O", 0.7848, 0.0243, 0.7111], ["Ga", 0.8539, 0.3807, 0.7765], ["O", 0.03, 0.6382, 0.8573], ["O", 0.5529, 0.0181, 0.686], ["O", 0.1658, 0.413, 0.7428], ["O", 0.003, 0.7267, 0.607], ["Ga", 0.4457, 0.0019, 0.6413], ["O", 0.783, 0.5348, 0.8722], ["O", 0.9484, 0.9935, 0.4648], ["O", 0.1839, 0.8084, 0.8137], ["O", 0.1235, 0.1294, 0.43], ["O", 0.506, 0.632, 0.6682], ["Ga", 0.7775, 0.8884, 0.8072], ["O", 0.2345, 0.7549, 0.6749]]}, "structure_after_r2scan": {"lattice_angstrom": [[10.88, 0.0, 0.0], [0.0, 10.88, 0.0], [0.0, 0.0, 32.562]], "sites_fractional": [["Si", 0.0127, 0.0332, 0.4238], ["Si", 0.2344, 0.2249, 0.4197], ["Si", 0.0241, 0.5266, 0.419], ["Si", 0.242, 0.7212, 0.422], ["Si", 0.5248, 0.0141, 0.4155], ["Si", 0.7199, 0.2308, 0.4137], ["Si", 0.5205, 0.5259, 0.4182], ["Si", 0.721, 0.7418, 0.4183], ["Si", 0.1279, 0.3757, 0.3792], ["Si", 0.3735, 0.1204, 0.3769], ["Si", 0.1248, 0.8769, 0.3846], ["Si", 0.3727, 0.6213, 0.3756], ["Si", 0.6246, 0.3835, 0.3748], ["Si", 0.8755, 0.1278, 0.3769], ["Si", 0.6281, 0.8779, 0.3724], ["Si", 0.8717, 0.6276, 0.3794], ["Si", 0.0011, 0.2537, 0.3354], ["Si", 0.2466, 0.995, 0.3362], ["Si", 0.0001, 0.7553, 0.3377], ["Si", 0.2491, 0.496, 0.3343], ["Si", 0.4963, 0.2517, 0.335], ["Si", 0.7558, 0.0027, 0.3332], ["Si", 0.4982, 0.7491, 0.3339], ["Si", 0.7544, 0.5027, 0.3341], ["Si", 0.125, 0.125, 0.2924], ["Si", 0.375, 0.375, 0.2924], ["Si", 0.125, 0.625, 0.2924], ["Si", 0.375, 0.875, 0.2924], ["Si", 0.625, 0.125, 0.2924], ["Si", 0.875, 0.375, 0.2924], ["Si", 0.625, 0.625, 0.2924], ["Si", 0.875, 0.875, 0.2924], ["Si", 0.0, 0.0, 0.2506], ["Si", 0.25, 0.25, 0.2506], ["Si", 0.0, 0.5, 0.2506], ["Si", 0.25, 0.75, 0.2506], ["Si", 0.5, 0.0, 0.2506], ["Si", 0.75, 0.25, 0.2506], ["Si", 0.5, 0.5, 0.2506], ["Si", 0.75, 0.75, 0.2506], ["Si", 0.125, 0.375, 0.2088], ["Si", 0.375, 0.125, 0.2088], ["Si", 0.125, 0.875, 0.2088], ["Si", 0.375, 0.625, 0.2088], ["Si", 0.625, 0.375, 0.2088], ["Si", 0.875, 0.125, 0.2088], ["Si", 0.625, 0.875, 0.2088], ["Si", 0.875, 0.625, 0.2088], ["Si", 0.0, 0.25, 0.1671], ["Si", 0.25, 0.0, 0.1671], ["Si", 0.0, 0.75, 0.1671], ["Si", 0.25, 0.5, 0.1671], ["Si", 0.5, 0.25, 0.1671], ["Si", 0.75, 0.0, 0.1671], ["Si", 0.5, 0.75, 0.1671], ["Si", 0.75, 0.5, 0.1671], ["Si", 0.125, 0.125, 0.1253], ["Si", 0.375, 0.375, 0.1253], ["Si", 0.125, 0.625, 0.1253], ["Si", 0.375, 0.875, 0.1253], ["Si", 0.625, 0.125, 0.1253], ["Si", 0.875, 0.375, 0.1253], ["Si", 0.625, 0.625, 0.1253], ["Si", 0.875, 0.875, 0.1253], ["Si", 0.0014, 0.9944, 0.0812], ["Si", 0.2535, 0.2474, 0.0838], ["Si", 0.9946, 0.5011, 0.084], ["Si", 0.2479, 0.755, 0.0824], ["Si", 0.5022, 0.996, 0.0825], ["Si", 0.7513, 0.2498, 0.0826], ["Si", 0.4975, 0.4997, 0.0842], ["Si", 0.7529, 0.7509, 0.082], ["Si", 0.1233, 0.3751, 0.0456], ["Si", 0.3755, 0.1189, 0.0406], ["Si", 0.124, 0.8701, 0.0348], ["Si", 0.3747, 0.6278, 0.0434], ["Si", 0.621, 0.3757, 0.0421], ["Si", 0.8729, 0.1189, 0.0401], ["Si", 0.6289, 0.8746, 0.0389], ["Si", 0.8724, 0.6215, 0.0388], ["Si", 0.0241, 0.2287, 0.0052], ["Si", 0.2332, 0.0219, 0.9951], ["Si", 0.0209, 0.7128, 0.9947], ["Si", 0.2318, 0.5152, 0.0055], ["Si", 0.5202, 0.228, 0.0017], ["Si", 0.7307, 0.0197, 0.9947], ["Si", 0.5164, 0.7297, 0.0003], ["Si", 0.7184, 0.5196, 0.9994], ["O", 0.5701, 0.5416, 0.5574], ["O", 0.3421, 0.2002, 0.8971], ["O", 0.627, 0.1279, 0.988], ["O", 0.6275, 0.7974, 0.8916], ["O", 0.1768, 0.9344, 0.7478], ["Ga", 0.7096, 0.956, 0.8987], ["Ga", 0.8742, 0.161, 0.7169], ["O", 0.4906, 0.503, 0.8191], ["O", 0.6569, 0.97, 0.7795], ["Ga", 0.6754, 0.647, 0.6626], ["O", 0.5919, 0.661, 0.4358], ["O", 0.7683, 0.4564, 0.958], ["O", 0.8667, 0.5433, 0.7507], ["Ga", 0.4717, 0.8546, 0.9111], ["O", 0.1327, 0.134, 0.9902], ["O", 0.7497, 0.4922, 0.6742], ["Ga", 0.2333, 0.0517, 0.7858], ["O", 0.685, 0.68, 0.6074], ["Ga", 0.7044, 0.118, 0.8064], ["O", 0.3191, 0.4373, 0.5278], ["O", 0.4968, 0.4585, 0.4617], ["O", 0.2395, 0.014, 0.8419], ["O", 0.276, 0.9978, 0.9473], ["Si", 0.3696, 0.4438, 0.8405], ["O", 0.9621, 0.742, 0.9499], ["Si", 0.58, 0.4551, 0.783], ["O", 0.1425, 0.3691, 0.9066], ["Ga", 0.7358, 0.5409, 0.5726], ["Ga", 0.1521, 0.0857, 0.6543], ["Ga", 0.852, 0.8665, 0.6934], ["Ga", 0.9424, 0.4806, 0.8609], ["O", 0.8121, 0.6344, 0.5306], ["Ga", 0.9044, 0.4884, 0.6984], ["O", 0.4944, 0.9405, 0.4576], ["O", 0.7908, 0.1631, 0.5374], ["Ga", 0.7446, 0.3818, 0.9101], ["Ga", 0.1701, 0.5483, 0.7129], ["O", 0.7108, 0.7208, 0.8079], ["O", 0.9069, 0.8439, 0.7735], ["O", 0.0438, 0.5427, 0.673], ["O", 0.7701, 0.0143, 0.8473], ["O", 0.1248, 0.8683, 0.8906], ["O", 0.3781, 0.6341, 0.5933], ["O", 0.869, 0.4703, 0.6029], ["O", 0.9977, 0.4036, 0.812], ["Ga", 0.1172, 0.2581, 0.7206], ["O", 0.0629, 0.1422, 0.8991], ["O", 0.1301, 0.6255, 0.4341], ["O", 0.0132, 0.0316, 0.5583], ["Ga", 0.0232, 0.5464, 0.604], ["O", 0.3919, 0.4487, 0.8878], ["O", 0.3117, 0.5, 0.682], ["O", 0.3029, 0.2623, 0.462], ["Ga", 0.532, 0.2361, 0.5849], ["O", 0.5687, 0.1987, 0.8201], ["O", 0.7935, 0.4011, 0.5327], ["O", 0.4932, 0.3621, 0.7547], ["Si", 0.2306, 0.867, 0.8562], ["O", 0.3921, 0.0791, 0.7632], ["Ga", 0.5334, 0.7176, 0.5782], ["Si", 0.0723, 0.1633, 0.5749], ["O", 0.8317, 0.895, 0.5461], ["O", 0.3061, 0.4439, 0.971], ["Ga", 0.0911, 0.7847, 0.6519], ["Ga", 0.9133, 0.5115, 0.5096], ["O", 0.0363, 0.1208, 0.6982], ["O", 0.7653, 0.2076, 0.6721], ["Ga", 0.3085, 0.3543, 0.9251], ["O", 0.1298, 0.6115, 0.9866], ["Ga", 0.7396, 0.6547, 0.7567], ["Ga", 0.4132, 0.3455, 0.4905], ["O", 0.0997, 0.2533, 0.5364], ["O", 0.9615, 0.4706, 0.46], ["Ga", 0.2953, 0.8816, 0.7109], ["Ga", 0.1645, 0.4021, 0.5478], ["Ga", 0.3827, 0.6917, 0.6469], ["O", 0.1444, 0.1931, 0.7757], ["O", 0.742, 0.7386, 0.7051], ["O", 0.1922, 0.1429, 0.6026], ["O", 0.7631, 0.2921, 0.4566], ["O", 0.5928, 0.5611, 0.7473], ["Ga", 0.677, 0.3434, 0.6576], ["Ga", 0.4457, 0.2239, 0.786], ["Ga", 0.477, 0.4759, 0.7049], ["Ga", 0.4187, 0.4844, 0.5709], ["O", 0.4684, 0.271, 0.9569], ["O", 0.7123, 0.4141, 0.7982], ["Ga", 0.7005, 0.2747, 0.5062], ["Ga", 0.9323, 0.9055, 0.5955], ["O", 0.0465, 0.5229, 0.5442], ["Ga", 0.5299, 0.9623, 0.7439], ["Ga", 0.8902, 0.0368, 0.5179], ["O", 0.4495, 0.7907, 0.9611], ["Ga", 0.28, 0.3657, 0.6423], ["O", 0.3603, 0.8186, 0.8718], ["O", 0.7773, 0.9757, 0.9494], ["O", 0.8545, 0.8017, 0.8679], ["O", 0.9099, 0.3399, 0.8903], ["O", 0.6771, 0.3184, 0.6006], ["Ga", 0.513, 0.1801, 0.9102], ["Si", 0.0289, 0.2782, 0.9154], ["Ga", 0.0584, 0.812, 0.7554], ["O", 0.4665, 0.8286, 0.6216], ["Ga", 0.9958, 0.7656, 0.8966], ["O", 0.9644, 0.2229, 0.6038], ["Ga", 0.839, 0.2997, 0.5792], ["O", 0.0656, 0.9415, 0.633], ["O", 0.4018, 0.34, 0.601], ["O", 0.8226, 0.1981, 0.7726], ["O", 0.9738, 0.2819, 0.9616], ["Ga", 0.4839, 0.7826, 0.4732], ["O", 0.0028, 0.7975, 0.7], ["O", 0.2996, 0.9954, 0.6681], ["O", 0.9405, 0.332, 0.7218], ["O", 0.1708, 0.4441, 0.6052], ["O", 0.5704, 0.7791, 0.5248], ["O", 0.656, 0.2539, 0.8956], ["O", 0.5206, 0.3491, 0.6728], ["O", 0.2397, 0.5054, 0.823], ["O", 0.5441, 0.0128, 0.9055], ["Ga", 0.7253, 0.6851, 0.8658], ["Ga", 0.7046, 0.05, 0.6609], ["Ga", 0.746, 0.7817, 0.5154], ["O", 0.3261, 0.7396, 0.4637], ["O", 0.1258, 0.6517, 0.7572], ["O", 0.5525, 0.0919, 0.6128], ["O", 0.2233, 0.2458, 0.6759], ["O", 0.6182, 0.127, 0.4287], ["O", 0.4332, 0.8308, 0.7342], ["Ga", 0.1634, 0.3537, 0.799], ["O", 0.3292, 0.3096, 0.818], ["O", 0.765, 0.8042, 0.461], ["Ga", 0.2179, 0.0853, 0.9026], ["O", 0.8079, 0.9224, 0.6376], ["O", 0.618, 0.6256, 0.9861], ["Ga", 0.1393, 0.6351, 0.8153], ["O", 0.5364, 0.2693, 0.5261], ["O", 0.7967, 0.0111, 0.7113], ["Ga", 0.8629, 0.3711, 0.7762], ["O", 0.0329, 0.6226, 0.8602], ["O", 0.5596, 0.005, 0.6878], ["O", 0.1721, 0.4063, 0.7442], ["O", 0.007, 0.7191, 0.6086], ["Ga", 0.4533, 0.9872, 0.6427], ["O", 0.7799, 0.5286, 0.8742], ["O", 0.9435, 0.0059, 0.4671], ["O", 0.1817, 0.7949, 0.8157], ["O", 0.1232, 0.1317, 0.4331], ["O", 0.513, 0.6192, 0.6731], ["Ga", 0.7945, 0.8756, 0.8133], ["O", 0.2428, 0.7434, 0.6761]]}, "definitions": "The barrier for holes is the channel's valence edge less the insulator's, and that for electrons is the insulator's conduction edge less the channel's. By our own rule, the glass's valence edge passes over one filled level for every 20 anions, which in oxides usually puts it 0.2 to 0.7 eV under the highest, and with nitrogen can put it further. Its conduction edge passes over up to as many empty levels that are spread over fewer than ten atoms.", "notes_on_the_results": {"why_null": "Most of this design's stacks have no gap, so charge can cross their interfaces and pin the line-up. The mean barriers are left null, as are those of each stack with no gap."}, "run_times": ["r²SCAN and HSE06 on the channel's crystal in our DFT code (8 atoms): 26 s on 16 vCPUs (Intel Xeon).", "melt, quench and vibrations of the glass with PET-MAD, 6 runs (125 atoms): 2,671 to 3,158 s each on 4 vCPUs (AMD EPYC).", "r²SCAN relaxation of the glass in our DFT code, 6 runs (125 atoms): 157 to 601 s each on 16 vCPUs (AMD EPYC, Intel Xeon).", "levels of the glass in our DFT code, once with HSE06 and twice with dielectric-dependent PBE0, 6 runs (125 atoms): 372 to 672 s each on 16 vCPUs (AMD EPYC).", "melt and quench of the insulator on the channel with PET-MAD, 10 runs (239 atoms): 637 to 1,332 s each on 16 vCPUs (AMD EPYC, Intel Xeon).", "r²SCAN relaxation of the stack in our DFT code, 10 runs (239 atoms): 122 to 452 s each on 16 vCPUs (AMD EPYC, Intel Xeon)."]}